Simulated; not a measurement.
{"formula": "BaAu3In", "space_group": "Cmcm", "property": "band gap", "method": {"name": "HSE06, without phonons or spin–orbit coupling", "program": "dft", "known_error": "In our tests HSE06 closed several narrow gaps, of up to 0.3 eV, and an optical one of 0.75 eV. A zero can also be false where the real crystal has a lower symmetry."}, "values": {"band_gap_eV": 0.0, "band_gap_with_spin_orbit_eV": null}, "structure": {"cell": {"a": 4.119, "b": 27.226, "c": 4.584}, "sites": [["Ba", "4c", 0, 0.0796, 0.25], ["Au", "4c", 0, 0.368, 0.25], ["Au", "4c", 0, 0.4707, 0.25], ["Au", "4c", 0, 0.6948, 0.25], ["In", "4c", 0, 0.7949, 0.25]], "relaxed_in": "r²SCAN", "starting_structure": "a calculated one from the Alexandria database"}, "ground_state": {"method": "r²SCAN", "program": "dft", "energy_above_hull_meV_per_atom": 50, "band_gap_eV": 0.0, "band_gap_with_spin_orbit_eV": 0.0, "magnetic_order": "none"}, "notes_on_the_results": {"notes": ["HSE06 with spin–orbit coupling wasn't run, since so plain a metal would have no gap with it either."]}, "run_times": {"this_property": ["HSE06 single point with band energies (10 atoms, 100 k-points, bands at 7 k-points): 38 s on 16 vCPUs (AMD EPYC)."]}}